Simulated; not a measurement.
{"formula": "Ti4CuAlC2", "space_group": "P-6m2", "property": "optical response and colour of a metal", "method": {"name": "r²SCAN", "program": "dft", "known_error": "In our tests on 21 metals, its reflectance near 633 nm missed the measured one by 4 percentage points in the median, but by 19 to 28 in copper, TiN and AuAl₂, and in an earlier test by 38 in VN."}, "notes": ["The spectrum is that of independent particles, without local fields or spin–orbit coupling. The free electrons' damping isn't calculated, but taken as 0.1 eV. The transitions between bands are smeared by 0.1 eV, and their lifetimes, which would smooth peaks and dips, are left out.", "A reflectance is a flat surface's at normal incidence, and the colour is that of its mirror reflection in daylight. They and ε are means over polarisations. The film is free-standing and has that mean ε, and the sunlight is AM1.5G. The sphere is far smaller than the wavelength, and a value for a range is a mean over photon energy. The dip is the lowest clear local minimum from 390 to 750 nm, and its place is only rough.", "These are the figures of the magnetic order that is given, and can change much with that order. The plasma energy and colour can be far off if the moments are false.", "The lowest plasmon is taken as the first energy at which ε₁ rises through zero with an ε₂ under 2, or under 5 if that zero is sharp. The strongest peak of energy loss can lie far higher. Over 8 eV ε₁ often grazes zero, so the plasmon can be many eV wide, and another zero could have counted. Its energy hasn't been tested against measurement."], "caution": "The crystal's structure or ground state is in some doubt; see the notes after the results.", "structure": {"cell": {"a": 3.032, "c": 13.452}, "sites": [["Ti", "2g", 0, 0, 0.3302], ["Ti", "2h", "1/3", "2/3", 0.1565], ["Cu", "1a", 0, 0, 0], ["Al", "1d", "1/3", "2/3", 0.5], ["C", "2i", "2/3", "1/3", 0.2442]], "relaxed_in": "r²SCAN", "starting_structure": "a calculated one from the Open Quantum Materials Database"}, "values": {"unscreened_plasma_energy_of_free_electrons_eV": 3.39, "least_unscreened_plasma_energy_over_polarisations_eV": 2.16, "polarisation_of_plasmon_and_onset": "across c", "lowest_plasmon_eV": 15.98, "interband_onset_eV": null, "reflectance_percent": {"450 nm": 44, "550 nm": 44, "633 nm": 42, "650 nm": 43}, "permittivity_at_633_nm": {"ε1": 4.3, "ε2": 13}, "dip_in_reflectance": {"wavelength_nm": 610, "reflectance_percent": 42}, "interband_ε2": {"0.5 eV": 51, "0.75 eV": 39, "1 eV": 31, "1.25 eV": 24, "1.5 eV": 18, "2 eV": 13, "3 eV": 14, "5 eV": 9.9}, "colour_CIELAB": {"L*": 72, "a*": -2, "b*": -1, "C*": 2}, "sunlight_absorbed_by_an_opaque_piece_percent": 48, "daylight_through_a_10_nm_film_percent": 30, "width_of_hyperbolic_range_eV": 0.0, "absorption_of_a_small_sphere_in_water_um2_per_um3": {"400 to 700 nm": 13, "700 to 1350 nm": 6.9}, "mean_interband_ε2_from_800_to_2500_nm": 31}, "ground_state": {"method": "r²SCAN", "program": "dft", "energy_above_hull_meV_per_atom": 95, "magnetic_order": "ferromagnetic", "kind_of_order_is_decided_in_this_method": false}, "notes_on_the_results": {"notes": ["The free electrons' plasma energy is 3.39 eV (3.9 across c and 2.2 along c). The plasmon is given for light polarised across c, where the crystal conducts best. That polarisation's ε₁ first rises through zero at 1.71 eV, but with an ε₂ of 14 that is too damped to count as a plasmon. The lowest zero that is sharp, or has little loss, is the plasmon at 15.98 eV.", "Up to 8 eV, the mean ε₂ of the transitions between bands has a local peak of 11 at 6.4 eV. For light polarised across c, the ε₂ of the transitions between bands is already over 1 at 0.3 eV, the lowest energy that is looked at, so no onset is given. A clear window, in which it stays under 1 just above the plasmon, is looked for only where the plasmon lies under 5 eV.", "The absorption of a small sphere of it in water has no strong, clear peak between 0.5 and 5 eV, but rises to 53 μm² per μm³ by 5 eV. The sphere's plasmon needs ε₁ near −3.5 and a small ε₂.", "From 0.49 eV to 1.71 eV, ε₁ is negative for one polarisation and positive for another, and that is the widest of several such stretches. But to count as hyperbolic it has to be larger in size than ε₂ in both, and no such range is 0.05 eV wide. Within that stretch it comes nearest at 1.44 eV, where ε is −6.1 + 21i across c and 4.8 + 18i along c.", "The remaining notes are on the crystal's structure and ground state.", "The magnetic order is undecided, since a rougher run with opposed spins, which are slight within the atomic spheres, ended near or below parallel spins and wasn't followed up. DFT often gives a metal weak moments that the real one lacks, so this one's may not be real."]}, "run_times": {"this_property": ["r²SCAN single point with independent-particle optics (8 atoms, 1,024 k-points, 95 bands, k·p interpolation between the k-points, spin-polarised): 2.8 min on 4 vCPUs (Intel Xeon)."]}}